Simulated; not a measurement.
{"formula": "Co6Ga5Al", "space_group": "Cmmm", "property": "magnetic ground state among collinear orders", "method": {"name": "r²SCAN", "program": "dft", "known_error": "On metals of V to Ni other than oxides and halides in our tests, it told rightly whether a magnet has a net moment or is an antiferromagnet in 82 of 96, made strong magnets' net moments 14% too large on average, and gave moments to 13 of 22 that have no magnetic order. Its competing phases and elements may have used one too. Put on one zero, their energies agreed within 0.13 meV per atom in nine of ten, but about one magnetic run in fifty ended in another state."}, "notes": ["The moments are spins alone, and a site's is that within a sphere whose radius is about 0.4 of its atom's shortest bond.", "A label such as Co1 counts that element's sites, in the structure's order.", "r²SCAN can give a metal moments that are too large, or that the real one lacks, and can choose the wrong order."], "caution": "Some of these results are doubtful; see the notes after them.", "structure": {"cell": {"a": 4.069, "b": 12.202, "c": 5.602}, "sites": [["Co", "4k", 0, 0, 0.2484], ["Co", "8n", 0, 0.333, 0.2501], ["Ga", "2b", 0.5, 0, 0], ["Ga", "4i", 0, 0.1666, 0], ["Ga", "4j", 0, 0.1648, 0.5], ["Al", "2c", 0.5, 0, 0.5]], "relaxed_in": "r²SCAN", "starting_structure": "a calculated one from the Alexandria database"}, "values": {"magnetic_order": "antiferromagnetic", "kind_of_order_is_decided_in_this_method": true, "net_moment_μB_per_formula_unit": 0.0, "site_moments_μB": {"Co1": [0.68, -0.68], "Co2": [0.7, -0.7]}, "list_of_orders": [{"order": "the ground state's order (spins opposed in all of the Co1–Co1 pairs at 2.78 Å, all of the Co2–Co2 pairs at 2.80 Å and none of the Co1–Co2 pairs at 2.88 Å)", "energy_meV_per_magnetic_atom": -39}, {"order": "parallel spins (0.4 μB on Co)", "energy_meV_per_magnetic_atom": 0}, {"order": "spins opposed in none of the Co1–Co1 pairs at 2.78 Å, none of the Co2–Co2 pairs at 2.80 Å and all of the Co1–Co2 pairs at 2.88 Å", "energy_meV_per_magnetic_atom": 1.6}]}, "ground_state": {"method": "r²SCAN", "program": "dft", "energy_above_hull_meV_per_atom": 0}, "notes_on_the_results": {"notes": ["By their coarse meshes of k-points, the list's energies can be several meV off.", "Spins are opposed in all of the Co1–Co1 pairs at 2.78 Å and in all of the Co2–Co2 pairs at 2.80 Å. The spins form alternating (001) layers, 2.8 Å apart.", "This is the lowest state found from 41 collinear starts. The list's distances and energies, per Co, are from rougher runs with fewer k-points, on one structure close to the final one. With the two compared states relaxed and with the full k-points, this state lies 17.5 meV per Co below the state that parallel spins led to. Some spins of a parallel start turned over by themselves, so there is no relaxed parallel state to compare with. The list leaves out further states, from +12.3 up."]}}